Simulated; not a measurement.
{"formula": "Li2GeO3", "space_group": "Cmc2_1", "property": "an insulator's onset of absorption, refractive index and limiting solar efficiency", "method": {"name": "an absorption spectrum, starting from the crystal as relaxed in r²SCAN", "program": "dft", "settings": {"gap": "G0W0", "wavelength": 589, "thickness": 500}, "run_in": "r²SCAN", "by_quantity": ["optical gap: r²SCAN with independent particles and G₀W₀'s gap, where absorption reaches 1 per μm", "band gap: G₀W₀ from r²SCAN", "birefringence: r²SCAN with independent particles and G₀W₀'s gap, at 589 nm; in size", "birefringence: r²SCAN with independent particles and G₀W₀'s gap, at long wavelengths; in size", "electronic permittivity: r²SCAN with independent particles and G₀W₀'s gap; a mean over directions", "refractive index: r²SCAN with independent particles and G₀W₀'s gap, at 589 nm; a mean over directions", "refractive index: r²SCAN with independent particles and G₀W₀'s gap, at long wavelengths; a mean over directions"], "in_general": "Direct transitions are summed as independent particles, usually on r²SCAN's bands, and all are moved by one shift, to the chosen method's least direct gap. Excitons, local fields, phonons and spin–orbit coupling are left out. Abbe numbers are typically a quarter too high, and absorption near the edge is often only half the measured. The DFT code gives the shifted dielectric function and the gap's transitions, from few k-points, since it interpolates by k·p theory. Our own scripts work out the absorption, indices, Kane energy and a film's limiting efficiency under NREL's ASTM G173 spectrum.", "caveats": ["A shift to G₀W₀'s gap, with no excitons to draw the absorption back down, tends to make the index and its dispersion too low, most where the gap is wide."]}, "notes": ["A shift to G₀W₀'s gap, with no excitons to draw the absorption back down, tends to make the index and its dispersion too low, most where the gap is wide. Our tests of the index and the Abbe number were with HSE06's gap."], "structure": {"cell": {"a": 9.583, "b": 5.449, "c": 4.852}, "sites": [["Li", "8b", 0.1755, 0.158, 0], ["Ge", "4a", 0, 0.3209, 0.4912], ["O", "4a", 0, 0.3654, 0.862], ["O", "8b", 0.1532, 0.1814, 0.3973]], "relaxed_in": "r²SCAN", "starting_structure": "a measured one from the Crystallography Open Database"}, "values": {"photon_energy_at_which_absorption_reaches_1_per_μm_in_eV": 7.13, "height_of_the_onset_of_absorption_above_the_band_gap_in_eV": 0.04, "Kane_energy_of_the_transition_across_the_least_direct_gap_in_eV": 2.47, "spread_of_the_onset_of_absorption_between_polarisations_in_eV": 0.16, "absorption_coefficient_at_589_nm_in_per_μm": 0, "limiting_solar_efficiency_of_a_film_500_nm_thick_in_%": 0, "refractive_index_at_589_nm": 1.63, "refractive_index_at_589_nm_if_that_lies_below_the_direct_gap": 1.63, "long-wave_refractive_index_by_independent_particles": 1.62, "electronic_permittivity_by_independent_particles": 2.62, "birefringence_at_589_nm": 0.026, "birefringence_at_589_nm_if_that_lies_below_the_direct_gap": 0.026, "long-wave_birefringence_by_independent_particles": 0.025, "Abbe_number": 70.4, "band_gap_by_G₀W₀_to_which_the_spectrum_is_moved_in_eV": 7.09}, "notes_on_the_results": {"notes": ["Optical spectrum by independent particles, in the DFT code with r²SCAN, without excitons, local fields, phonons or spin–orbit coupling. Every transition is moved up by 2.54 eV, which makes the least direct gap the same as in G₀W₀ from r²SCAN, 7.12 eV. The band gap in G₀W₀ from r²SCAN is 7.09 eV, and without phonons nothing is absorbed between the two.", "The transition across r²SCAN's least direct gap, at Γ, is allowed: its Kane energy 2|p|²/m is 2.47 eV, as a mean over polarisations (0.00 along a, 0.00 along b and 7.4 along c). Another strong one lies only 0.07 eV higher, and isn't counted.", "Averaged over polarisations, absorption reaches 1 per μm (10⁴ cm⁻¹) at 7.13 eV, which is 0.04 eV above the band gap of 7.09 eV, and 10 per μm at 7.49 eV. At 589 nm (2.10 eV) there is none.", "Some polarisation reaches 1 per μm at 7.12 eV, and at 7.28 eV all of them do, a spread of 0.16 eV. By axis, it is first reached at 7.19 eV along a, 7.28 eV along b and 7.12 eV along c.", "Up to 14 eV, the mean ε₂ has peaks of 2.1 at 10.2 eV, 2.8 at 11.6 eV and 3.3 at 12.8 eV.", "With the ions held, the mean permittivity is 2.62 in the static limit, for a long-wave index of 1.62 and a birefringence of 0.025. At 589 nm the mean refractive index is 1.63 (1.65 along a, 1.62 along b and 1.63 along c), with a birefringence of 0.026. The mean index rises by 0.0090 from 656 to 486 nm, for an Abbe number of 70.4.", "So wide a gap takes little sunlight: a film 500 nm thick would have a limiting efficiency of 0.0%."]}, "run_times": {"this_calculation": ["G₀W₀@r²SCAN quasiparticle energies with their ground state, 6 runs (12 atoms): from 88 s (2×2×2 k-mesh, 347 bands, 105 eV screening cutoff) to 14 min (2×2×2 k-mesh, 1,244 bands, 260 eV screening cutoff) on 4 vCPUs (Intel Xeon), summing to 44 min.", "r²SCAN single point with band energies (12 atoms, 96 k-points, bands at 13 k-points): 17 s on 4 vCPUs (Intel Xeon).", "r²SCAN single point with independent-particle optics, 2 runs (12 atoms, 120 k-points): 28 s (1 k-point for the optics, 21 empty bands) and 4.1 min (31 empty bands) on 4 vCPUs (Intel Xeon).", "Together these used 3.3 vCPU-hours."]}}